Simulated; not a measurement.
{"formula": "Cu7ZnSi2", "space_group": "I4/mmm", "property": "Bader charges", "method": {"name": "r²SCAN, with Bader's analysis of the density", "program": "our DFT code", "known_error": "In our tests on over 100 crystals, our DFT code's and VASP's mean charges of an element differed by 0.01 e in the median, and by about 0.3 e at most, in perchlorates, where our DFT code's match a calculation with all the electrons."}, "notes": ["Sites are numbered by element in the order of the structure's list, and are given only where an element's atoms differ by 0.05 e or more.", "A Bader charge is not an oxidation state: in a salt it's usually smaller, and in an alloy it also counts how the atoms share the space.", "Our own script averages the atoms' charges, and gives any maximum of the density on a bond between two like atoms of a non-metal or metalloid to those atoms.", "Electrons between the atoms, as in an electride, count as an atom's unless the density has a maximum there."], "structure": {"cell": {"a": 3.966, "c": 16.565}, "sites": [["Cu", "2a", 0, 0, 0], ["Cu", "4d", 0, 0.5, 0.25], ["Cu", "8g", 0, 0.5, 0.0936], ["Zn", "2b", 0, 0, 0.5], ["Si", "4e", 0, 0, 0.1684]], "relaxed_in": "r²SCAN", "starting_structure": "a calculated one from the Alexandria database"}, "values": {"mean_charges_e": {"Cu": -0.06, "Zn": 0.2, "Si": 0.11}, "charges_of_unlike_sites_e": {"Cu1": 0.0, "Cu2": 0.01, "Cu3": -0.11}, "mean_basin_volumes_Å3": {"Cu": 12.9, "Zn": 12.4, "Si": 13.7}}, "ground_state": {"method": "r²SCAN", "program": "our DFT code", "energy_above_hull_meV_per_atom": 87, "magnetic_order": "none"}, "run_times": {"this_property": ["Our DFT code, r²SCAN single point with Bader charges (10 atoms, 675 k-points): 36 s on 4 vCPUs (Intel Xeon)."]}}